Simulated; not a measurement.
{"formula": "ScRuAl", "space_group": "I4mm", "property": "phonon-limited electrical resistivity", "method": {"name": "An attempt at harmonic phonons and their coupling to the electrons by linear response in r²SCAN, without spin–orbit coupling", "program": "dft", "known_error": "In our tests, several metals that have been made had an imaginary phonon in PBEsol, and of the 48 that didn't, three had one in r²SCAN."}, "caution": "The crystal's structure or ground state is in some doubt; see the notes after the results.", "values": {"resistivity_300K_microohm_cm": null}, "structure": {"cell": {"a": 3.202, "c": 9.572}, "sites": [["Sc", "2a", 0, 0, 0], ["Ru", "2a", 0, 0, 0.3328], ["Al", "2a", 0, 0, 0.7034]], "relaxed_in": "r²SCAN", "starting_structure": "a calculated one from the Open Quantum Materials Database"}, "ground_state": {"method": "r²SCAN", "program": "dft", "energy_above_hull_meV_per_atom": 3, "magnetic_order": "none"}, "notes_on_the_results": {"notes": ["No value is given. In r²SCAN it has an imaginary harmonic phonon, of 4.1i meV at q = (0.33, 0, 1) in the reciprocal axes of the cell that is given. The crystal may distort, or be held by its atoms' own motion, or the functional may be wrong. A mode this small can also come from too few k-points. In that phonon, Ru has 45% of the atoms' mean square displacement, Al 34% and Sc 20%. That displacement is 65% along c and 35% in the plane of a and b. Of the mean square motion between Ru and its nearest neighbours (Sc and Al), 3% is along the bonds and the rest across them. There were 4 runs, in which the phonons' mesh, the k-points and the Fermi surface's mesh stood for supercells of the following widths. At 13, 38 and 102 Å, some phonons came out imaginary between the calculated wavevectors. At 16, 32 and 128 Å, the same happened. At 21, 43 and 128 Å, the same happened. At 25, 50 and 116 Å, a calculated phonon was imaginary, at 4.1i meV.", "The remaining notes are on the crystal's structure and ground state.", "The ground state's bands, in r²SCAN, touch or overlap only slightly, and that functional can close a real gap."]}, "run_times": {"this_property": ["r²SCAN single point (3 atoms, 200 k-points): 4 s on 4 vCPUs (Intel Xeon).", "r²SCAN relaxation (3 atoms, 800 k-points, 2 steps): 8 s on 4 vCPUs (Intel Xeon).", "r²SCAN relaxation (3 atoms, 4,608 k-points, 2 steps): 8 s on 16 vCPUs (Intel Xeon).", "r²SCAN DFPT electron–phonon coupling with its ground state, Boltzmann resistivity and Eliashberg equations, completed despite an imaginary phonon, 2 runs (3 atoms): 10 min (864 k-points, 32-point q-mesh, 16,384-point fine k- and q-mesh) and 45 min (600 k-points, 75-point q-mesh, 38,400-point fine k- and q-mesh) on 16 vCPUs.", "r²SCAN DFPT electron–phonon coupling with its ground state, Boltzmann resistivity and Eliashberg equations, completed despite an imaginary phonon (3 atoms, 1,176 k-points, 147-point q-mesh, 31,752-point fine k- and q-mesh): 41 min on 60 vCPUs (Intel Xeon).", "r²SCAN DFPT electron–phonon coupling with its ground state, Boltzmann resistivity and Eliashberg equations, stopped early after an imaginary phonon (3 atoms, 1,944 k-points, 243-point q-mesh): 4.0 min on 60 vCPUs (Intel Xeon).", "Together these used 59 vCPU-hours."]}}